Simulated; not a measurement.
{"formula": "CaCo2B6", "space_group": "Immm", "property": "orbital make-up of the electronic states", "method": {"name": "r²SCAN, with Löwdin's projections of the states", "program": "our DFT code", "known_error": "In our tests on 61 crystals, our DFT code and VASP agreed within 0.05 eV on a centre and 1 point on a share nine times in ten, but another choice of orbitals often changes a share by 10 to 60% of itself, and typically moves a centre by 0.1 eV, or by 0.3 for an early metal's d and 0.7 for a metal's p."}, "notes": ["Our DFT code projects the states on free atoms' orbitals, made orthogonal by Löwdin's method, and our own script averages over energy, so counts and shares are approximate.", "A shell's centre is the mean energy of the middle 80% of its filled states, over all its element's atoms, and its marks are the means around their 10% and 90% points. Its count includes its share of the bonds, so a formally empty shell has one too.", "Energies are from the Fermi level, and states are counted down to −12 eV, or −17 for B 2p. A shell may have gaps between its marks, so its centre is a mean and needn't be a level. Weight in a distant band can pull a mark far out, and the centre too.", "Densities of states are of both spins, and are converged to about 5%, except beside narrow peaks and in dips. Those at the Fermi level are averaged over about 0.1 eV, so beside a steep edge they take in its tail.", "The rest of the states lies in shells that aren't named, such as most elements' outer s, or in no orbital, as between the atoms. Most metals' empty p shells aren't projected on, so their neighbours' counts and shares take in part of that weight.", "The empty d shell of Ca is projected on for the shares, and not for the counts.", "The d shell of Ca is wide enough to take in part of the neighbours' states, so its weight at the Fermi level can be too high.", "The remaining notes are on the crystal's structure and ground state.", "r²SCAN puts the magnetic metals Cr, Fe and Co too low in energy beside many of their compounds, so one that has been made can seem unstable, most of all where that element is among its competing phases."], "values": {"filled_shells": {"Co 3d": {"electrons_per_atom": 7.8, "centre_eV": -2.61, "lower_mark_eV": -5.5, "upper_mark_eV": -0.8}, "B 2p": {"electrons_per_atom": 2.6, "centre_eV": -5.17, "lower_mark_eV": -10.1, "upper_mark_eV": -1.6}}, "states_at_the_fermi_level_per_eV_per_atom": 0.2, "mean_states_per_eV_per_atom_in_ranges_from_the_fermi_level": {"−1.5 to 0 eV": 0.47, "−0.3 to 0 eV": 0.21, "0 to 0.3 eV": 0.33, "0 to 1.5 eV": 0.29}, "shares_at_the_fermi_level_percent": {"Co 3d": 55, "B 2p": 38, "Ca 3d": 3, "the rest": 3}, "states_at_the_fermi_level_per_eV_per_atom_of_its_element": {"Ca 3d": 0.06, "Co 3d": 0.49, "B 2p": 0.11}}, "structure": {"cell": {"a": 3.096, "b": 6.206, "c": 8.21}, "sites": [["Ca", "2a", 0, 0, 0], ["Co", "4j", 0.5, 0, 0.3405], ["B", "4h", 0, 0.14, 0.5], ["B", "8l", 0, 0.2345, 0.3047]], "relaxed_in": "r²SCAN", "starting_structure": "a calculated one from the Open Quantum Materials Database"}, "ground_state": {"method": "r²SCAN", "program": "our DFT code", "energy_above_hull_meV_per_atom": 49, "magnetic_order": "none"}, "notes_on_the_results": {"notes": ["Within 1.5 eV of the Fermi level the density of states, per eV and atom and averaged over about 0.1 eV, is highest (0.64) at −0.95 eV. Within 1.5 eV of the Fermi level it is lowest (0.094) at the upper end of that range."]}, "run_times": {"this_property": ["Our DFT code, r²SCAN single point with density of states, 2 runs (9 atoms, 13×13×13 k-mesh, 24×24×24 k-mesh for the density of states): 40 to 45 s each on 16 vCPUs (AMD EPYC).", "Of these, the runs added for the analysis of the shells (methods run: r²SCAN) used 12 vCPU-minutes.", "Of these, the runs added for the analysis of the Fermi level (methods run: r²SCAN) used 11 vCPU-minutes.", "A calculation may also rest on runs that weren't added for it."]}}